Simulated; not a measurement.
{"formula": "NaReO4", "space_group": "I4_1/a", "property": "surface energy and band edges", "of": {"face": "(1 0 1)", "termination": "O, with O at 1.28 Å, Re at 1.53 Å and O at 2.24 Å beneath it as cut"}, "method": {"name": "r²SCAN on a slab, with HSE06 for the band edges that are marked so", "program": "dft", "known_error": "In our tests on ten faces, ionisation energies were on average 0.4 eV off in HSE06 and 0.8 in r²SCAN, and up to 1.1 and 1.7 too low (MgO), and seven faces' affinities 0.3 and 0.4 eV off on average, and up to 0.9 and 1.2; the surface energy is untested."}, "notes": ["The band edges are the crystal's own, and leave out the face's states in the gap.", "The cut isn't flat, but goes round some atoms.", "The cut breaks 17.6 Na–O (2.50 to 2.61 Å) bonds per nm², for the two new faces together.", "The slab is bare and stoichiometric. A learned potential (PET-OMat) chose its cut and starting positions, from which r²SCAN relaxed it, with its middle held. A reconstruction may have been missed.", "The values leave out spin–orbit coupling.", "The remaining notes are on the crystal's structure and ground state.", "The gap in r²SCAN is typically 20 to 30% too narrow, by our tests."], "values": {"surface_energy_J_per_m2": 0.31, "ionisation_energy_eV": 9.35, "electron_affinity_eV": 5.28, "ionisation_energy_hse06_eV": 10.14, "electron_affinity_hse06_eV": 5.0, "gap_at_face_eV": 3.7, "filled_surface_states_above_valence_top_eV": 0.37, "tensile_surface_stress_averaged_over_directions_N_per_m": 0.5, "outer_atoms_move_out_from_slab_middle_A": {"O": -0.04}}, "structure": {"origin_choice": 2, "cell": {"a": 5.345, "c": 11.575}, "sites": [["Na", "4a", 0, 0.25, 0.125], ["Re", "4b", 0, 0.25, 0.625], ["O", "16f", 0.1351, 0.0188, 0.7094]], "relaxed_in": "r²SCAN", "starting_structure": "a calculated one from the Materials Project", "slab": {"atoms": 60, "thickness_A": 24.3, "surface_cell": {"a": 5.34, "b": 6.91, "gamma": 112.7}}}, "ground_state": {"method": "r²SCAN", "program": "dft", "energy_above_hull_meV_per_atom": 0, "magnetic_order": "none"}, "notes_on_the_results": {"notes": ["Another cut of this face gives 0.23 J/m²."]}, "run_times": {"this_property": ["The learned potential PET-OMat, first guess at the structure, which DFT may not use (12 atoms): 7 s on 4 vCPUs (AMD EPYC).", "The learned potential PET-OMat, screening and relaxations of candidate slabs, 4 runs (at most 128 atoms): from 68 s (1 face) to 8.7 min (14 faces) on 16 vCPUs, summing to 14 min.", "r²SCAN relaxation in a fixed cell, 8 runs (9 k-points, cell with vacuum): from 8 s (24 atoms, 5 steps) to 45 s (72 atoms, 5 steps) on 16 vCPUs (Intel Xeon), summing to 3.0 min.", "r²SCAN single point, 8 runs (cell with vacuum): from 8 s (36 atoms, 16 k-points) to 23 s (72 atoms, 9 k-points) on 16 vCPUs, summing to 2.2 min.", "r²SCAN single point, 7 runs: from 7 s (12 atoms, 80 k-points) to 29 s (36 atoms, 6 k-points, cell with vacuum) on 4 vCPUs, summing to 2.2 min.", "r²SCAN single point with band energies, 4 runs (cell with vacuum): from 26 s (36 atoms, 16 k-points, bands at 38 k-points) to 58 s (72 atoms, 9 k-points, bands at 20 k-points) on 16 vCPUs, summing to 2.8 min.", "r²SCAN single point with band energies, 2 runs (12 atoms, bands at 1 k-point): 6 s (32 k-points) and 7 s (4×4×4 k-mesh) on 4 vCPUs (Intel Xeon).", "HSE06 single point, 5 runs: from 8 s (12 atoms, 32 k-points) to 44 s (36 atoms, 6 k-points, cell with vacuum) on 16 vCPUs, summing to 2.2 min.", "Together these used 6.6 vCPU-hours.", "These runs were for 4 cuts of its faces together."]}}